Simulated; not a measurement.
{"material": "amorphous Sb₅₅Sn₇Se₃₈", "family": "selector and phase-change alloys", "design": {"base": "Sb", "second": "Se", "second_percent": 38, "third": "Sn", "third_percent": 7, "fourth": null, "fourth_percent": 0}, "nominal_atomic_percent": {"Sb": 55.0, "Se": 38.0, "Sn": 7.0}, "method": "One cell of this glass, which learned potentials quenched from the melt and DFT then relaxed. One cell's values scatter about the glass's. The melts were cooled under a load, which was chosen to bring six trial glasses near their measured densities. So fast a quench leaves more disorder than a real glass has, and the composition may really crystallise or unmix. The cells were relaxed in r²SCAN+rVV10 at one k-point, without spin, first by VASP and then more tightly by our DFT code, which moved this cell's atoms by up to 0.06 Å. The density, the neighbours, the spectrum and HSE06's levels are our DFT code's, of the cells as it left them. The moduli, the formation energy and any dielectric constant are VASP's, of the cells as VASP had left them. A cell counts as relaxed if no force is over 0.15 eV/Å. A learned potential proposes how the ions follow a strain or a field, and directions in which it slides are pinned. That can leave one cell's modulus a fifth too high. The moduli are Voigt's averages, an upper bound. Neighbours are counted within 0.4 Å of the sum of their covalent radii but not across four-membered rings, and their means are over the atoms. The mean bond length averages each kind of bond's median. The formation energy is from the elements' crystals and molecules, whose runs had their own cutoff and k-meshes, with no correction. The electrons' responses are plain r²SCAN's. The spectrum is our DFT code's, of independent electrons on a 2×2×2 mesh, with the empty bands raised by HSE06's shift. Tauc's line is fitted where α is 100,000 to 400,000 per cm. The index is at 1550 nm, from that spectrum alone. The index leaves out the defects' absorption, below the Tauc gap or under 0.25 eV in r²SCAN. A nearly gapless cell's index can be a fifth from the others'. In plain r²SCAN this cell's gap is 0.31 eV at Γ, but 0.13 eV on the spectrum's mesh, so a gap at Γ overstates its band gap.", "check_against_measurements": {"summary": "Against measurements on chalcogenide films and glasses, this method's mean error, and its root-mean-square error in a change, were: density 3% low and 4% (32 cases, and 1 with no value); Young's modulus 14% low and 20% (32 cases); index 7% high and 11% (18 cases); dielectric constant κ 4% high and 24% (8 cases, and 2 with no value); Tauc gap 22% low and 29% (27 cases). Over amorphous materials of all sorts, they were 1% high and 2% for 50 bond lengths, and 1% high and 13% for 53 coordination numbers. Between like materials the Tauc gap did no better than predicting no change. There were too few cases to judge dielectric constant κ. No formation energy or thermal conductivity was compared. The check didn't have our DFT code's relaxation, spectra and levels, so the errors with those are untested.", "properties": {"density": {"bar": "met", "least_change_taken_as_resolved": "10%"}, "Young's modulus": {"bar": "missed, with an error in a change of 20%, against a bar of 13% and 44% for predicting no change", "least_change_taken_as_resolved": "22%"}, "refractive index": {"bar": "missed, with an error in a change of 11%, against a bar of 3.5% and 22% for predicting no change", "least_change_taken_as_resolved": "13%"}, "mean bond length": {"bar": "missed, with an error in a change of 2.7% among films, against a bar of 2% and 22% for predicting no change", "least_change_taken_as_resolved": "4%"}, "mean coordination number": {"bar": "missed, with an error in a change of 13% (15% among films), against a bar of 10% and 69% for predicting no change", "least_change_taken_as_resolved": "17%"}}, "failed": {"Tauc gap, between like materials": "an error in a change of 29%, against a bar of 9% and 24% for predicting no change"}}, "atoms_in_the_cell": {"Sb": 56, "Se": 39, "Sn": 7}, "density_g_per_cm3": 5.705, "youngs_modulus_gpa": null, "mean_coordination": 2.706, "mean_bond_length_angstrom": 2.758, "formation_energy_ev_per_atom": -0.081, "refractive_index": null, "tauc_gap_ev": 0.542, "bulk_modulus_gpa": null, "shear_modulus_gpa": null, "hse06_gap_between_levels_at_gamma_ev": 0.465, "failures": ["It gave no response to a field. The electrons didn't reach self-consistency."], "structure_from_the_learned_potential": {"cubic_cell_side_angstrom": 14.461, "positions_angstrom": {"Sb": [[1.833, 9.566, 12.952], [7.041, 11.913, 2.401], [3.567, 14.033, 2.776], [11.747, 1.566, 7.838], [13.193, 11.278, 9.769], [0.493, 2.84, 13.518], [0.563, 5.994, 0.077], [0.233, 2.119, 3.537], [7.554, 9.053, 2.115], [9.247, 11.99, 5.406], [6.936, 11.602, 10.842], [6.373, 9.412, 5.343], [13.808, 5.136, 6.221], [8.457, 12.895, 12.951], [2.075, 10.193, 5.883], [9.692, 4.739, 9.712], [7.534, 3.238, 12.868], [5.696, 10.233, 8.099], [13.645, 9.143, 11.693], [12.483, 3.887, 9.429], [2.954, 8.099, 2.967], [7.962, 12.953, 7.852], [8.078, 2.226, 10.22], [9.537, 5.37, 12.489], [9.656, 1.911, 14.409], [11.35, 7.415, 1.545], [4.631, 7.973, 9.526], [1.017, 2.457, 8.419], [11.622, 3.875, 13.729], [8.733, 3.449, 2.22], [5.175, 11.398, 0.199], [2.715, 11.429, 1.68], [12.704, 2.121, 11.724], [12.186, 7.537, 5.954], [13.454, 8.228, 3.379], [14.331, 13.691, 4.897], [6.709, 7.718, 13.11], [4.974, 9.821, 12.099], [3.362, 11.979, 7.851], [14.272, 5.289, 3.358], [4.052, 4.584, 13.544], [10.575, 13.238, 9.013], [5.354, 4.292, 7.007], [14.322, 14.425, 0.301], [2.616, 5.182, 6.505], [12.051, 13.097, 13.41], [4.87, 1.535, 10.056], [5.636, 5.404, 2.6], [9.911, 0.389, 11.312], [9.808, 6.281, 4.843], [4.425, 13.922, 13.604], [12.028, 3.014, 5.386], [5.162, 1.401, 7.198], [8.021, 1.175, 6.844], [4.604, 13.218, 10.8], [6.922, 6.057, 8.861]], "Se": [[9.964, 8.985, 3.134], [2.515, 13.771, 5.109], [11.205, 13.723, 5.313], [2.818, 2.626, 12.37], [6.886, 0.312, 13.873], [9.876, 4.09, 6.29], [6.791, 4.167, 4.833], [10.999, 7.472, 9.218], [4.6, 7.764, 1.027], [13.169, 6.39, 12.821], [2.3, 1.784, 2.005], [7.911, 5.86, 1.406], [1.664, 12.054, 13.777], [14.401, 12.638, 2.433], [2.884, 4.686, 9.08], [4.777, 7.433, 4.906], [2.35, 0.612, 9.563], [7.965, 7.334, 6.871], [14.46, 7.573, 9.546], [5.997, 2.823, 1.568], [13.789, 13.187, 11.381], [14.199, 11.181, 6.035], [10.262, 12.899, 1.626], [13.987, 0.29, 7.802], [5.073, 11.39, 4.075], [2.406, 6.461, 12.648], [7.604, 0.305, 4.357], [12.392, 10.626, 14.15], [12.838, 1.598, 1.727], [11.207, 5.046, 2.779], [5.525, 5.237, 11.586], [2.464, 5.488, 3.163], [0.822, 8.63, 0.777], [7.886, 8.116, 10.83], [1.878, 10.944, 9.777], [2.154, 2.647, 6.018], [10.869, 10.313, 6.501], [8.468, 9.43, 14.165], [10.586, 11.107, 10.627]], "Sn": [[2.068, 8.723, 8.415], [9.25, 9.408, 8.43], [12.141, 11.104, 2.382], [10.478, 8.196, 11.781], [5.416, 1.853, 4.007], [10.344, 0.625, 3.133], [0.64, 5.208, 10.854]]}}, "structure_relaxed_by_dft": {"cubic_cell_side_angstrom": 14.617, "positions_angstrom": {"Sb": [[1.86, 9.567, 13.175], [7.115, 11.961, 2.386], [3.537, 14.235, 2.86], [11.846, 1.709, 7.938], [13.493, 11.499, 9.874], [0.466, 2.779, 13.541], [0.528, 6.011, 14.571], [0.201, 2.243, 3.599], [7.679, 9.106, 2.09], [9.317, 12.078, 5.483], [6.922, 11.869, 10.998], [6.464, 9.379, 5.393], [13.961, 5.315, 6.218], [8.466, 13.014, 13.118], [2.174, 10.407, 5.873], [9.72, 4.753, 9.861], [7.638, 3.26, 13.032], [5.847, 10.382, 8.06], [13.933, 9.305, 11.703], [12.518, 3.987, 9.639], [2.902, 8.128, 2.914], [8.137, 13.104, 7.938], [8.118, 2.214, 10.419], [9.678, 5.346, 12.657], [9.723, 1.902, 14.585], [11.558, 7.625, 1.622], [4.721, 8.252, 9.603], [1.038, 2.462, 8.427], [11.727, 3.849, 13.963], [8.567, 3.393, 2.157], [5.108, 11.535, 0.294], [2.654, 11.528, 1.825], [12.779, 2.164, 11.862], [12.371, 7.755, 6.035], [13.628, 8.465, 3.511], [14.448, 13.688, 4.975], [6.68, 7.848, 13.277], [5.031, 10.072, 12.363], [3.503, 12.113, 7.818], [14.413, 5.355, 3.348], [4.003, 4.496, 13.602], [10.721, 13.426, 9.184], [5.441, 4.275, 7.051], [14.594, 0.149, 0.259], [2.743, 5.213, 6.575], [12.347, 13.294, 13.485], [4.903, 1.596, 10.153], [5.574, 5.47, 2.544], [9.936, 0.332, 11.524], [9.947, 6.569, 4.928], [4.456, 14.084, 13.847], [12.118, 3.189, 5.505], [5.292, 1.338, 7.311], [8.154, 1.189, 6.904], [4.583, 13.46, 11.014], [6.766, 6.181, 9.051]], "Se": [[10.093, 9.247, 3.086], [2.495, 13.929, 5.177], [11.36, 13.711, 5.365], [2.797, 2.531, 12.355], [6.916, 0.256, 14.102], [10.009, 4.376, 6.352], [6.828, 4.159, 4.829], [11.069, 7.487, 9.41], [4.602, 7.672, 1.011], [13.344, 6.32, 12.799], [2.22, 1.766, 2.012], [7.804, 5.789, 1.242], [1.658, 12.026, 14.03], [14.554, 12.805, 2.51], [2.993, 4.794, 9.139], [4.826, 7.443, 4.828], [2.415, 0.621, 9.524], [7.975, 7.406, 7.085], [0.113, 7.747, 9.616], [6.02, 2.724, 1.586], [14.184, 13.306, 11.602], [14.429, 11.333, 6.262], [10.503, 13.014, 1.629], [14.061, 0.395, 7.905], [5.222, 11.471, 4.125], [2.44, 6.42, 12.706], [7.719, 0.287, 4.452], [12.65, 10.836, 14.324], [13.002, 1.607, 1.743], [11.154, 5.353, 2.857], [5.63, 5.235, 11.785], [2.421, 5.509, 3.169], [0.698, 8.555, 0.779], [7.964, 8.119, 11.032], [2.075, 11.081, 9.783], [2.204, 2.69, 6.049], [10.824, 10.286, 6.601], [8.532, 9.485, 14.294], [10.921, 11.291, 10.711]], "Sn": [[2.167, 8.862, 8.406], [9.318, 9.456, 8.661], [12.361, 11.25, 2.346], [10.61, 8.141, 11.991], [5.511, 1.846, 4.084], [10.549, 0.543, 3.195], [0.69, 5.292, 10.808]]}}, "structure_as_vasp_had_left_it": {"cubic_cell_side_angstrom": 14.61, "positions_angstrom": {"Sb": [[1.889, 9.535, 13.203], [7.121, 11.975, 2.381], [3.549, 14.235, 2.872], [11.834, 1.686, 7.91], [13.503, 11.471, 9.861], [0.476, 2.779, 13.529], [0.524, 5.955, 14.588], [0.2, 2.25, 3.62], [7.675, 9.111, 2.089], [9.319, 12.062, 5.472], [6.916, 11.852, 10.966], [6.466, 9.374, 5.381], [13.934, 5.313, 6.227], [8.454, 13.001, 13.103], [2.181, 10.398, 5.863], [9.727, 4.775, 9.834], [7.629, 3.264, 13.019], [5.847, 10.386, 8.052], [13.949, 9.274, 11.707], [12.525, 3.979, 9.603], [2.855, 8.154, 2.885], [8.145, 13.087, 7.938], [8.122, 2.225, 10.396], [9.684, 5.342, 12.644], [9.712, 1.9, 14.576], [11.556, 7.643, 1.613], [4.727, 8.241, 9.597], [1.037, 2.459, 8.418], [11.737, 3.832, 13.941], [8.557, 3.412, 2.159], [5.118, 11.522, 0.283], [2.68, 11.512, 1.837], [12.786, 2.143, 11.829], [12.331, 7.761, 6.05], [13.613, 8.482, 3.53], [14.433, 13.695, 4.977], [6.666, 7.829, 13.275], [5.013, 10.046, 12.331], [3.496, 12.123, 7.814], [14.385, 5.364, 3.342], [4.02, 4.501, 13.606], [10.741, 13.411, 9.181], [5.413, 4.281, 7.042], [14.588, 0.134, 0.273], [2.711, 5.228, 6.556], [12.34, 13.27, 13.475], [4.912, 1.597, 10.16], [5.547, 5.49, 2.561], [9.939, 0.337, 11.522], [9.913, 6.568, 4.914], [4.441, 14.073, 13.84], [12.099, 3.184, 5.477], [5.284, 1.337, 7.309], [8.157, 1.194, 6.919], [4.567, 13.444, 10.997], [6.772, 6.162, 9.027]], "Se": [[10.088, 9.258, 3.095], [2.493, 13.925, 5.189], [11.366, 13.701, 5.341], [2.823, 2.531, 12.358], [6.907, 0.26, 14.086], [9.986, 4.365, 6.338], [6.811, 4.167, 4.824], [11.076, 7.503, 9.425], [4.588, 7.677, 1.001], [13.335, 6.331, 12.82], [2.212, 1.762, 2.016], [7.779, 5.801, 1.238], [1.666, 12.006, 14.034], [14.555, 12.793, 2.507], [2.968, 4.778, 9.128], [4.808, 7.455, 4.814], [2.409, 0.62, 9.529], [7.981, 7.417, 7.076], [0.123, 7.726, 9.613], [6.012, 2.726, 1.591], [14.195, 13.271, 11.601], [14.424, 11.322, 6.251], [10.497, 13.02, 1.61], [14.059, 0.378, 7.875], [5.226, 11.483, 4.122], [2.431, 6.408, 12.707], [7.732, 0.291, 4.46], [12.643, 10.812, 14.332], [12.995, 1.604, 1.751], [11.145, 5.36, 2.839], [5.63, 5.262, 11.772], [2.404, 5.518, 3.173], [0.688, 8.521, 0.809], [7.972, 8.095, 11.035], [2.067, 11.074, 9.779], [2.211, 2.689, 6.033], [10.837, 10.292, 6.625], [8.522, 9.493, 14.278], [10.921, 11.272, 10.715]], "Sn": [[2.17, 8.855, 8.4], [9.317, 9.466, 8.688], [12.348, 11.26, 2.356], [10.606, 8.151, 12.015], [5.518, 1.837, 4.084], [10.543, 0.561, 3.18], [0.684, 5.27, 10.82]]}}, "notes_on_the_results": {"why_null": "Values of refractive_index that aren't known to be sound are left out. Values of youngs_modulus_gpa, bulk_modulus_gpa and shear_modulus_gpa that aren't known to be sound are left out."}, "run_times": ["melt and quench on a learned NEP in LAMMPS, and an anneal on PET-MAD-S 1.6, 6 runs (98 to 102 atoms): 691 to 968 s each on 4 vCPUs (Intel Xeon).", "r²SCAN+rVV10 relaxation in our DFT code, 6 runs (98 to 102 atoms): 122 to 220 s each on 8 vCPUs (Intel Xeon).", "r²SCAN optical spectrum and HSE06 levels in our DFT code, 6 runs (98 to 102 atoms): 120 to 246 s each on 16 vCPUs (AMD EPYC)."]}